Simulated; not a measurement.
{"formula": "C15H8FNO2", "space_group": "P-1", "property": "band gap", "method": {"name": "HSE06, without phonons or spin–orbit coupling, but for the values that name the coupling", "program": "dft", "known_error": ""}, "notes": ["HSE06's band edges were sought on its k-mesh, at points where the ground state's bands lie at or near their edges, and where its own levels pointed to a narrower gap. So a place that symmetry doesn't fix is usually taken from those bands, and is only rough.", "Coordinates of k are in the reciprocal axes of the conventional cell."], "values": {"band_gap_eV": 3.2, "gap_type": "indirect", "valence_top_at": "zone-boundary point k = (0, 0.5, 0)", "conduction_bottom_at": "zone-boundary point k = (0.5, 0, 0.5)", "least_direct_gap_eV": 3.4, "least_direct_gap_at": "near k = (0.43, 0.26, 0.13)", "band_gap_with_spin_orbit_eV": 3.2}, "structure": {"cell": {"a": 5.343, "b": 9.145, "c": 10.964, "alpha": 83.53, "beta": 81.04, "gamma": 81.44}, "sites": [["C", "2i", 0.0197, 0.1294, 0.1363], ["C", "2i", 0.0406, 0.1992, 0.3374], ["C", "2i", 0.0561, 0.4217, 0.7895], ["C", "2i", 0.0678, 0.3635, 0.6756], ["C", "2i", 0.0877, 0.7764, 0.4595], ["C", "2i", 0.0936, 0.2627, 0.4431], ["C", "2i", 0.1135, 0.7287, 0.3395], ["C", "2i", 0.1335, 0.61, 0.1143], ["C", "2i", 0.1393, 0.2009, 0.2117], ["C", "2i", 0.171, 0.8755, 0.6182], ["C", "2i", 0.1932, 0.9429, 0.8161], ["C", "2i", 0.2754, 0.357, 0.4601], ["C", "2i", 0.2925, 0.9473, 0.691], ["C", "2i", 0.3042, 0.7613, 0.2413], ["C", "2i", 0.3095, 0.7009, 0.1319], ["H", "2i", 0.0907, 0.1313, 0.0382], ["H", "2i", 0.1499, 0.5653, 0.0256], ["H", "2i", 0.1942, 0.4936, 0.7996], ["H", "2i", 0.285, 0.9946, 0.8784], ["H", "2i", 0.3022, 0.2578, 0.1749], ["H", "2i", 0.3735, 0.4717, 0.5932], ["H", "2i", 0.4456, 0.8305, 0.2516], ["H", "2i", 0.4592, 0.9998, 0.6517], ["O", "2i", 0.247, 0.8622, 0.4934], ["O", "2i", 0.442, 0.4008, 0.3772], ["N", "2i", 0.2514, 0.3988, 0.5783], ["F", "2i", 0.4942, 0.7299, 0.0367]], "relaxed_in": "r²SCAN+rVV10", "starting_structure": "a measured one from the Crystallography Open Database"}, "ground_state": {"method": "r²SCAN+rVV10", "program": "dft", "energy_above_hull_meV_per_atom": 247, "band_gap_eV": 2.57, "magnetic_order": "none"}, "notes_on_the_results": {"notes": ["Spin–orbit coupling doesn't change the gap in r²SCAN on this structure, and so is taken not to change HSE06's.", "The remaining notes are on the crystal's structure and ground state.", "Its volume ends 7% smaller than in the measured structure from which it began. The calculation leaves out thermal and zero-point expansion."]}, "run_times": {"this_property": ["HSE06 single point with band energies (54 atoms, 20 k-points, bands at 7 k-points): 38 s on 32 vCPUs (Intel Xeon).", "r²SCAN single point, 2 runs (54 atoms): 7 s (20 k-points) and 16 s (84 k-points) on 16 vCPUs (AMD EPYC).", "r²SCAN single point with band energies, 3 runs (54 atoms, 20 k-points): from 10 s (bands at 30 k-points) to 25 s (bands at 81 k-points) on 16 vCPUs, summing to 49 s.", "r²SCAN+SOC single point with band energies (54 atoms, 20 k-points, with a search for the band edges over many further k-points): 21 s on 16 vCPUs (AMD EPYC).", "Together these used 45 vCPU-minutes.", "Of these, the runs added for a study of the band edges with spin–orbit coupling (methods run: r²SCAN, r²SCAN+SOC) used 25 vCPU-minutes.", "A calculation may also rest on runs that weren't added for it."]}}